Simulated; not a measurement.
{"series": "Knocking Ge, kicked with any ligands of its own, off bare Ge(100), with buckled dimers (p(2×2)), along the normal, after a modification (1 in the cell, or 0.8 per nm²)", "what_changes": "the modifier, and with it the site", "about": "These values are gathered from the members' own records, and the series may have further members that aren't given here. A pair of members is compared in the methods that have both. The methods disagree on it if two put it in opposite orders, each by more than any stated margin, and it's otherwise too close to tell if one is within that margin. Signs are counted likewise. A percentage is null where the mean size is within the margin. Agreement between methods doesn't show that they're right.", "quantities": [{"quantity": "the least kick that takes it off, in eV", "methods_and_checks": ["Molecular dynamics in r²SCAN in VASP, on few k-points, with each threshold found to within 3%. Where surfaces are compared, each has one site, chosen for its few bonds to the host, and beside a foreign atom if any is. It needn't be the easiest site. A group's atoms all get the same velocity, and the threshold for a recoil of just one of them could be quite different. A sample was searched again in other functionals. Three thresholds in r²SCAN were checked against electron-beam damage. A threshold's largest part is the energy to free an atom, which was checked by 24 elements' cohesive energies, without zero-point or spin–orbit terms. In r²SCAN those are a mean of 0.36 eV (6%) off, and the differences between elements 0.51 eV (25%), of which 94% have the right sign. The three thresholds meet the marks that were set beforehand, but those differences miss theirs, of 20%, so a comparison between elemental solids is rough."], "members": [{"member": "added HBr: GeBr from atom 65, with 3 bonds to Ge", "r²SCAN": 6.97}, {"member": "added HCl: GeCl from atom 67, with 3 bonds to Ge", "note": "After a weaker kick it comes back while moving fast sideways, and might then bounce off.", "r²SCAN": 6.54}, {"member": "added O: Ge from atom 65, with 3 bonds to Ge and O", "note": "GeO leaves. After a weaker kick it comes back while moving fast sideways, and might then bounce off.", "r²SCAN": 6.0}]}, {"quantity": "the frozen removal energy, in eV", "methods_and_checks": ["In VASP, on few k-points. The energy to take the kicked atoms far away with every atom frozen, theirs and the slab's, as single points on the r²SCAN structure. The slab and the free atoms are each neutral, and each the lowest that a few starting spins led to. The other methods start from r²SCAN's electronic states, and only rVV10 has long-range dispersion. Nothing relaxes, so it's more than a desorption energy. It can't be measured."], "members": [{"member": "added HBr: GeBr from atom 65, with 3 bonds to Ge", "r²SCAN": 5.02, "r²SCAN+rVV10": 5.26, "PBEsol": 4.89, "RPBE": 3.93, "HSE06": 5.13}, {"member": "added HCl: GeCl from atom 67, with 3 bonds to Ge", "r²SCAN": 4.86, "r²SCAN+rVV10": 5.07, "PBEsol": 4.77, "RPBE": 3.84, "HSE06": 5.02}, {"member": "added O: Ge from atom 65, with 3 bonds to Ge and O", "r²SCAN": 5.76, "r²SCAN+rVV10": 5.91, "PBEsol": 5.79, "RPBE": 4.83, "HSE06": 5.91}], "agreement": {"margin": 0.1, "all methods": {"on_each_member's_sign": {"agree": 3, "disagree": 0}, "on_each_pair's_order": {"agree": 2, "disagree": 0, "too_close_to_tell": 1}}, "r²SCAN+rVV10 against r²SCAN": {"on_each_member's_sign": {"agree": 3, "disagree": 0}, "on_each_pair's_order": {"agree": 3, "disagree": 0}, "mean_difference": 0.2, "mean_absolute_difference_as_percent_of_the_mean_size": 3.8, "mean_absolute_difference_in_changes_between_members_as_percent_of_their_mean_size": 10.0}, "PBEsol against r²SCAN": {"on_each_member's_sign": {"agree": 3, "disagree": 0}, "on_each_pair's_order": {"agree": 3, "disagree": 0}, "mean_difference": -0.0633, "mean_absolute_difference_as_percent_of_the_mean_size": 1.6, "mean_absolute_difference_in_changes_between_members_as_percent_of_their_mean_size": 17.8}, "RPBE against r²SCAN": {"on_each_member's_sign": {"agree": 3, "disagree": 0}, "on_each_pair's_order": {"agree": 2, "disagree": 0, "too_close_to_tell": 1}, "mean_difference": -1.01, "mean_absolute_difference_as_percent_of_the_mean_size": 19.4, "mean_absolute_difference_in_changes_between_members_as_percent_of_their_mean_size": 17.8}, "HSE06 against r²SCAN": {"on_each_member's_sign": {"agree": 3, "disagree": 0}, "on_each_pair's_order": {"agree": 3, "disagree": 0}, "mean_difference": 0.14, "mean_absolute_difference_as_percent_of_the_mean_size": 2.7, "mean_absolute_difference_in_changes_between_members_as_percent_of_their_mean_size": 5.6}}}]}